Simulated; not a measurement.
{"formula": "LiYSc4S8", "space_group": "R3m", "property": "band gap", "method": {"name": "HSE06, without phonons or spin–orbit coupling, but for the values that name the coupling", "program": "dft", "known_error": "In our tests on 150 semiconductors to which it gave 1 to 4 eV, HSE06 missed the measured gap by 0.3 eV on average, and was up to about 1 eV too narrow in ionic ones."}, "values": {"band_gap_eV": 2.81, "gap_type": "direct", "valence_top_at": "Γ", "conduction_bottom_at": "Γ", "least_direct_gap_eV": 2.81, "band_gap_with_spin_orbit_eV": 2.78}, "structure": {"cell": {"a": 7.579, "c": 18.996}, "sites": [["Li", "3a", 0, 0, 0], ["Y", "3a", 0, 0, 0.3713], ["Sc", "3a", 0, 0, 0.7476], ["Sc", "9b", 0.1591, 0.8409, 0.2099], ["S", "3a", 0, 0, 0.1332], ["S", "3a", 0, 0, 0.6162], ["S", "9b", 0.1607, 0.8393, 0.4641], ["S", "9b", 0.173, 0.827, 0.951]], "relaxed_in": "r²SCAN", "starting_structure": "a calculated one from the Alexandria database"}, "ground_state": {"method": "r²SCAN", "program": "dft", "energy_above_hull_meV_per_atom": 65, "band_gap_eV": 2.14, "magnetic_order": "none"}, "notes_on_the_results": {"notes": ["The gap with spin–orbit coupling is HSE06's, less the 0.03 eV that the coupling takes from the gap in r²SCAN on this structure."]}, "run_times": {"this_property": ["HSE06 single point with band energies (14 atoms, 3×3×3 k-mesh, bands at 3 k-points): 28 s on 16 vCPUs (Intel Xeon).", "r²SCAN+SOC single point with band energies (14 atoms, 3×3×3 k-mesh, with a search for the band edges over many further k-points): 35 s on 16 vCPUs (Intel Xeon).", "Together these used 17 vCPU-minutes.", "Of these, the runs added for a study of the band edges with spin–orbit coupling (methods run: r²SCAN+SOC) used 9.3 vCPU-minutes.", "A calculation may also rest on runs that weren't added for it."]}}